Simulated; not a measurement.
{"formula": "BaNpNbO6", "space_group": "P-31c", "property": "band gap", "method": {"name": "HSE06, without phonons or spin–orbit coupling", "program": "dft", "known_error": "We have no test on such magnets, and in our tests on four magnetic dioxides of actinides HSE06 missed the measured gap by 0.3 eV on average."}, "notes": ["The least direct gap is taken within one spin.", "HSE06 with spin–orbit coupling isn't set up here for magnets.", "Spin–orbit coupling, which is left out, splits a partly filled f shell, and may change this gap markedly.", "The remaining notes are on the crystal's structure and ground state.", "A partly filled 5f shell has several states in r²SCAN, and a calculation can end in one that is up to 0.1 eV per atom above the lowest, with another gap and another ranking of the magnetic orders.", "The ground state's moments on neptunium are the spins alone, without the orbital moments that spin–orbit coupling brings. The real moments on neptunium, and their order, may be quite different, or they may vanish.", "r²SCAN puts the filled 5f levels of neptunium too high and the empty ones too low, so the real gap may be much wider than r²SCAN's, as it was by 1.5 to 2 eV in our tests of three dioxides.", "r²SCAN can choose the wrong magnetic order, or give one to a crystal that really has none."], "caution": "Some of these results are doubtful; see the notes after them.", "values": {"band_gap_eV": 2.93, "gap_type": "indirect", "valence_top_at": "Γ", "conduction_bottom_at": "M", "least_direct_gap_eV": 2.98, "least_direct_gap_at": "M", "band_gap_with_spin_orbit_eV": null}, "structure": {"cell": {"a": 5.604, "c": 11.134}, "sites": [["Ba", "2b", 0, 0, 0], ["Np", "2c", "1/3", "2/3", 0.25], ["Nb", "2d", "2/3", "1/3", 0.25], ["O", "12i", 0.0178, 0.3935, 0.6502]], "relaxed_in": "r²SCAN", "starting_structure": "a calculated one from the Alexandria database"}, "ground_state": {"method": "r²SCAN", "program": "dft", "energy_above_hull_meV_per_atom": 92, "band_gap_eV": 0.77, "band_gap_with_spin_orbit_eV": 0.48, "magnetic_order": "ferromagnetic", "kind_of_order_is_decided_in_this_method": false}, "notes_on_the_results": {"notes": ["Both edges belong to the majority spin.", "HSE06's state is the lower of two that were found with the d or f orbitals filled differently, by 6 meV per atom.", "The remaining notes are on the crystal's structure and ground state.", "The magnetic order is undecided, since the lowest states are too close to rank with confidence.", "A run with spin–orbit coupling can settle in several states, so it was started both afresh and from the saved density of a run without the coupling. The start from the density gives the values with the coupling, since it ended 115 meV per Np atom below the fresh start, which had a gap of 0.12 eV. These starts can't rule out a still lower state. Each run that read the density was on the DFT code, and its time includes a repeat of the run that saved it."]}, "run_times": {"this_property": ["HSE06 single point, 2 runs (18 atoms, 32 k-points, spin-polarised): 3.0 to 6.0 min each on 16 vCPUs.", "PBEsol+U single point, 2 runs (18 atoms, 12 k-points, spin-polarised): 5 to 7 s each on 4 vCPUs (AMD EPYC).", "PBEsol+U search for the lowest filling of the orbitals (18 atoms, 12 k-points, spin-polarised, light settings): 76 s on 4 vCPUs (AMD EPYC).", "Together these used 2.5 vCPU-hours."]}}